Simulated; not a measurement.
{"series": "Core levels after adsorption of the compounds MMe3 on AlN(10-10), with one OH on each top Al and one H on each top N", "what_changes": "the central atom M", "about": "These values are gathered from the members' own records, and the series may have further members that aren't given here. A pair of members is compared in the methods that have both. The methods disagree on it if two put it in opposite orders, each by more than any stated margin, and it's otherwise too close to tell if one is within that margin. Signs are counted likewise. A percentage is null where the mean size is within the margin. Agreement between methods doesn't show that they're right.", "quantities": [{"quantity": "shift of the named atom's line from the free molecule's, in eV", "methods_and_checks": ["Plane-wave PAW DFT in VASP 6.6.1, as the difference of total energies with and without a core hole, corrected on a surface for the hole's periodic images. Each functional takes the same structure, which r²SCAN+rVV10 in our DFT code relaxed, mostly from a learned potential's proposal. Each element's binding energies are tied to one measured line, so the functionals' agreement on their size shows little, and it's their changes between members that test them. The runs have a frozen core, and on our test molecules r²SCAN's 2p shifts of Al, Si, P and S were on average 6 to 7% larger than all-electron PySCF's, by up to 0.6 eV, and some metals' were off by as large a share or more. A small shift whose initial- and final-state parts nearly cancel can be off by a larger one. A member with unlike atoms of an element gives the sort that its note names. Unless the quantity names an element, that atom can be of another element from one member to the next, as the one that binds comes first. Outside metals each face has its own zero, its vacuum level, so a change of binding energy between faces includes that of their potentials, and spectra wouldn't show it as it stands. Members can differ in their site and coverage, and their own records have the known errors."], "members": [{"member": "AlMe3", "note": "2p3/2 of Al in AlMe3, bonded to 3 C, and to O of the surface; counted from free AlMe3's Al bonded to 3 C; its sort is unchecked against measurements", "r²SCAN": -2.43, "HSE06": -2.46, "PBEsol": -2.53}, {"member": "GaMe3", "note": "2p3/2 of Ga in GaMe3, bonded to 3 C, and to O of the surface; counted from free GaMe3's Ga bonded to 3 C; its sort is unchecked against measurements", "r²SCAN": -2.14, "HSE06": -2.14, "PBEsol": -2.21}, {"member": "InMe3", "note": "3d5/2 of In in InMe3, bonded to 3 C, and to O of the surface; counted from free InMe3's In bonded to 3 C; its sort is unchecked against measurements", "r²SCAN": -1.91, "HSE06": -1.91, "PBEsol": -1.98}], "agreement": {"margin": 0.1, "all methods": {"on_each_member's_sign": {"agree": 3, "disagree": 0}, "on_each_pair's_order": {"agree": 3, "disagree": 0}}, "HSE06 against r²SCAN": {"on_each_member's_sign": {"agree": 3, "disagree": 0}, "on_each_pair's_order": {"agree": 3, "disagree": 0}, "mean_difference": -0.01, "mean_absolute_difference_as_percent_of_the_mean_size": 0.5, "mean_absolute_difference_in_changes_between_members_as_percent_of_their_mean_size": 5.8}, "PBEsol against r²SCAN": {"on_each_member's_sign": {"agree": 3, "disagree": 0}, "on_each_pair's_order": {"agree": 3, "disagree": 0}, "mean_difference": -0.08, "mean_absolute_difference_as_percent_of_the_mean_size": 3.7, "mean_absolute_difference_in_changes_between_members_as_percent_of_their_mean_size": 5.8}}}, {"quantity": "C 1s binding energy from the clean face's vacuum level, in eV", "methods_and_checks": ["Plane-wave PAW DFT in VASP 6.6.1, as the difference of total energies with and without a core hole, corrected on a surface for the hole's periodic images. Each functional takes the same structure, which r²SCAN+rVV10 in our DFT code relaxed, mostly from a learned potential's proposal. Each element's binding energies are tied to one measured line, so the functionals' agreement on their size shows little, and it's their changes between members that test them. The runs have a frozen core, and on our test molecules r²SCAN's 2p shifts of Al, Si, P and S were on average 6 to 7% larger than all-electron PySCF's, by up to 0.6 eV, and some metals' were off by as large a share or more. A small shift whose initial- and final-state parts nearly cancel can be off by a larger one. A member with unlike atoms of an element gives the sort that its note names. Unless the quantity names an element, that atom can be of another element from one member to the next, as the one that binds comes first. Outside metals each face has its own zero, its vacuum level, so a change of binding energy between faces includes that of their potentials, and spectra wouldn't show it as it stands. Members can differ in their site and coverage, and their own records have the known errors."], "members": [{"member": "AlMe3", "note": "1s of C in AlMe3, bonded to 3 H and Al; its sort is unchecked against measurements", "r²SCAN": 287.48, "HSE06": 287.51, "PBEsol": 287.51}, {"member": "GaMe3", "note": "1s of C in GaMe3, bonded to 3 H and Ga; its sort is unchecked against measurements", "r²SCAN": 287.91, "HSE06": 287.94, "PBEsol": 287.94}, {"member": "InMe3", "note": "1s of C in InMe3, bonded to 3 H and In; its sort is unchecked against measurements", "r²SCAN": 287.89, "HSE06": 287.94, "PBEsol": 287.94}], "agreement": {"margin": 0.1, "all methods": {"on_each_member's_sign": {"agree": 3, "disagree": 0}, "on_each_pair's_order": {"agree": 2, "disagree": 0, "too_close_to_tell": 1}}, "HSE06 against r²SCAN": {"on_each_member's_sign": {"agree": 3, "disagree": 0}, "on_each_pair's_order": {"agree": 2, "disagree": 0, "too_close_to_tell": 1}, "mean_difference": 0.0367, "mean_absolute_difference_as_percent_of_the_mean_size": 0.0, "mean_absolute_difference_in_changes_between_members_as_percent_of_their_mean_size": 4.7}, "PBEsol against r²SCAN": {"on_each_member's_sign": {"agree": 3, "disagree": 0}, "on_each_pair's_order": {"agree": 2, "disagree": 0, "too_close_to_tell": 1}, "mean_difference": 0.0367, "mean_absolute_difference_as_percent_of_the_mean_size": 0.0, "mean_absolute_difference_in_changes_between_members_as_percent_of_their_mean_size": 4.7}}}]}